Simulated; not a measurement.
{"formula": "Cu2CoGa", "space_group": "P4/mmm", "property": "plasma frequency and Fermi velocity", "method": {"name": "r²SCAN", "program": "The DFT code and BoltzTraP2 26.3.1", "known_error": "In our tests on 28 metals, its plasma frequencies missed the measured ones by 13% in the median and were mostly too high, most of all in the magnets Fe and FeSn, at 1.7 and 2.6 times the measured."}, "notes": ["BoltzTraP2 interpolated the bands from 364 irreducible k-points. The sums over the Fermi surface are at 300 K, without spin–orbit coupling. The plasma frequency is Drude's, unscreened. All electrons are taken to have one mean free path λ, which isn't calculated. Correlations that make electrons heavier are left out.", "These are the figures of the magnetic order that is given, and can change much with that order.", "The remaining notes are on the crystal's structure and ground state.", "r²SCAN puts the magnetic metals Cr, Fe and Co too low in energy beside many of their compounds, so one that has been made can seem unstable, most of all where that element is among its competing phases.", "r²SCAN can give a metal moments that are too large, or that the real one lacks, and can choose the wrong order."], "values": {"plasma_frequency_eV": 6.35, "rms_fermi_velocity_1e5_m_per_s": 9.0, "resistivity_times_mean_free_path_1e-16_ohm_m2": 11.8, "lowest_plasma_frequency_eV": 5.91, "highest_plasma_frequency_eV": 6.55, "resistivity_times_mean_free_path_along_best_axis_1e-16_ohm_m2": 11.1, "resistivity_times_mean_free_path_along_worst_axis_1e-16_ohm_m2": 13.5, "spin_polarisation_of_current_percent": 81}, "structure": {"cell": {"a": 3.587, "c": 3.737}, "sites": [["Cu", "2e", 0, 0.5, 0.5], ["Co", "1a", 0, 0, 0], ["Ga", "1c", 0.5, 0.5, 0]], "relaxed_in": "r²SCAN", "starting_structure": "a calculated one from the Alexandria database"}, "ground_state": {"method": "r²SCAN", "program": "dft", "energy_above_hull_meV_per_atom": 53, "magnetic_order": "ferromagnetic"}, "notes_on_the_results": {"notes": ["The plasma frequency is 6.55 eV in the ab plane and 5.91 along c, with a root mean square of 6.35.", "The resistivity times λ is 11.1 × 10⁻¹⁶ Ω m² in the ab plane and 13.5 along c, with a harmonic mean of 11.8.", "The mean plasma frequency is 6.03 eV for the majority spin and 1.96 eV for the minority spin, which add in squares. In these sums the two spins have 0.15 and 0.08 states per eV and atom, with root-mean-square velocities of 10.5 and 4.78 × 10⁵ m/s. With one relaxation time, the current's spin polarisation is 81%, in favour of the majority spin."]}, "run_times": {"this_property": ["r²SCAN single point with band energies (4 atoms, 4,312 k-points, bands at 150 k-points, spin-polarised): 59 s on 4 vCPUs (Intel Xeon).", "r²SCAN single point with band energies, 2 runs (4 atoms, 4,312 k-points, spin-polarised): 12 s (bands at 364 k-points) and 12 s (bands at 320 k-points) on 16 vCPUs (AMD EPYC).", "BoltzTraP2, band interpolation and Boltzmann transport, 2 runs (4 atoms): 12 s (7 bands, 364 irreducible k-points) and 14 s (6 bands, 150 irreducible k-points) on 4 vCPUs (AMD EPYC).", "Together these used 12 vCPU-minutes."]}}